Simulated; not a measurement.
{"formula": "Ti4NbIn3", "space_group": "I4/mmm", "property": "Bader charges", "method": {"name": "r²SCAN, with Bader's analysis of the density", "program": "our DFT code", "known_error": "In our tests on over 100 crystals, our DFT code's and VASP's mean charges of an element differed by 0.01 e in the median, and by about 0.3 e at most, in perchlorates, where our DFT code's match a calculation with all the electrons."}, "notes": ["Sites are numbered by element in the order of the structure's list, and are given only where an element's atoms differ by 0.05 e or more.", "A Bader charge is not an oxidation state: in a salt it's usually smaller, and in an alloy it also counts how the atoms share the space.", "Our own script averages the atoms' charges, and gives any maximum of the density on a bond between two like atoms of a non-metal or metalloid to those atoms.", "Electrons between the atoms, as in an electride, count as an atom's unless the density has a maximum there."], "values": {"mean_charges_e": {"Ti": 0.93, "Nb": -0.66, "In": -1.02}, "charges_of_unlike_sites_e": {"In1": -1.1, "In2": -0.99}, "mean_basin_volumes_Å3": {"Ti": 13.0, "Nb": 22.3, "In": 24.4}}, "structure": {"cell": {"a": 4.612, "c": 13.873}, "sites": [["Ti", "8g", 0, 0.5, 0.1194], ["Nb", "2a", 0, 0, 0], ["In", "2b", 0, 0, 0.5], ["In", "4e", 0, 0, 0.2437]], "relaxed_in": "r²SCAN", "starting_structure": "a calculated one from the Alexandria database"}, "ground_state": {"method": "r²SCAN", "program": "our DFT code", "energy_above_hull_meV_per_atom": 6, "magnetic_order": "none"}, "run_times": {"this_property": ["Our DFT code, r²SCAN single point with Bader charges (8 atoms, 800 k-points): 28 s on 4 vCPUs (AMD EPYC)."]}}